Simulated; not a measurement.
{"material": "amorphous Ti₄₆Ta₃₄Al₂₀ oxide", "family": "optical oxide films and glasses", "design": {"base": "Ti", "second": "Al", "second_percent": 20, "third": "Ta", "third_percent": 34, "fourth": null, "fourth_percent": 0}, "nominal_atomic_percent": {"Al": 6.51, "O": 67.43, "Ta": 11.07, "Ti": 14.98}, "method": "One cell of this glass, which learned potentials quenched from the melt and DFT then relaxed. One cell's values scatter about the glass's. Springs kept the hot anions from pairing. So fast a quench leaves more disorder than a real glass has, and the composition may really crystallise or unmix. VASP then calculated the cells in r²SCAN+rVV10 at one k-point, without spin. A cell counts as relaxed if no force is over 0.15 eV/Å. A learned potential proposes how the ions follow a strain or a field, and directions in which it slides are pinned. That can leave one cell's modulus a fifth too high. The moduli are Voigt's averages, an upper bound. Neighbours are counted within 1.32 times the cation's usual distance to its three nearest anions, and their means are over the cations. The mean bond length averages each kind of bond's median. The formation energy is from the elements' crystals and molecules, whose runs had their own cutoff and k-meshes, with no correction. The electrons' responses are plain r²SCAN's. The spectrum is of independent electrons on a finer mesh, with the empty bands raised by HSE06's shift. Tauc's line is fitted where α is 30,000 to 200,000 per cm, and no gap is given where it ends well below the cells' lowest transitions. The index is at 633 nm, from ε∞ in a finite field, with that spectrum's dispersion.", "check_against_measurements": {"summary": "Against measurements on dense films and bulk glasses of oxides and oxynitrides, this method's mean error, and its root-mean-square error in a change, were: density 1% low and 5% (45 cases); Young's modulus 18% low and 21% (29 cases); index 1% high and 3% (34 cases); dielectric constant κ 3% low and 37% (76 cases); Tauc gap 13% low and 23% (31 cases, and 1 with no value). Over amorphous materials of all sorts, they were 1% high and 2% for 50 bond lengths, and 1% high and 13% for 53 coordination numbers. No formation energy or thermal conductivity was compared.", "properties": {"density": {"bar": "met", "least_change_taken_as_resolved": "12%"}, "Young's modulus": {"bar": "missed, with an error in a change of 21% (23% among films), against a bar of 11% and 64% for predicting no change", "least_change_taken_as_resolved": "26%"}, "refractive index": {"bar": "missed, with an error in a change of 4.1% among films, against a bar of 3.5% and 19% for predicting no change", "least_change_taken_as_resolved": "7%"}, "dielectric constant κ": {"bar": "missed, with an error in a change of 37% (45% among films), against a bar of 15% and 90% for predicting no change", "least_change_taken_as_resolved": "57%"}, "Tauc gap": {"bar": "missed, with an error in a change of 23%, against a bar of 9% and 39% for predicting no change", "least_change_taken_as_resolved": "26%"}, "mean bond length": {"bar": "missed, with an error in a change of 2.7% among films, against a bar of 2% and 22% for predicting no change", "least_change_taken_as_resolved": "4%"}, "mean coordination number": {"bar": "missed, with an error in a change of 13% (15% among films), against a bar of 10% and 69% for predicting no change", "least_change_taken_as_resolved": "17%"}}}, "atoms_in_the_cell": {"Al": 7, "O": 68, "Ta": 11, "Ti": 15}, "density_g_per_cm3": 5.473, "youngs_modulus_gpa": 111.722, "mean_coordination": 5.364, "mean_bond_length_angstrom": 1.929, "formation_energy_ev_per_atom": -3.16, "static_dielectric_constant": 19.674, "refractive_index": 2.18, "tauc_gap_ev": 4.097, "bulk_modulus_gpa": 95.975, "shear_modulus_gpa": 42.773, "electronic_dielectric_constant": 4.528, "hse06_gap_between_levels_at_gamma_ev": 3.41, "failures": [], "structure_from_the_learned_potential": {"cubic_cell_side_angstrom": 10.646, "positions_angstrom": {"Al": [[7.785, 9.734, 8.301], [5.171, 2.66, 3.811], [5.309, 10.626, 10.439], [10.22, 0.752, 8.89], [8.538, 6.949, 1.364], [10.241, 4.747, 7.3], [7.406, 4.565, 3.43]], "O": [[0.918, 7.756, 4.147], [8.122, 10.541, 6.674], [3.857, 1.088, 10.38], [5.499, 6.472, 5.825], [7.749, 5.396, 1.875], [0.549, 9.22, 6.386], [7.626, 3.175, 0.313], [9.499, 7.681, 2.765], [7.608, 0.599, 3.461], [6.452, 0.837, 0.951], [9.672, 1.535, 5.141], [3.884, 9.574, 9.519], [2.952, 6.226, 4.784], [1.494, 0.284, 1.995], [6.936, 7.83, 1.597], [0.512, 1.037, 7.438], [9.219, 7.714, 5.789], [9.136, 4.775, 8.723], [3.848, 1.53, 3.052], [8.576, 3.209, 3.342], [5.49, 10.108, 6.351], [9.456, 1.364, 1.368], [10.296, 10.11, 3.93], [5.0, 3.674, 10.565], [5.661, 1.352, 4.912], [4.382, 7.424, 3.303], [8.949, 1.959, 8.897], [10.337, 9.225, 0.88], [1.932, 0.659, 4.856], [2.913, 2.355, 8.533], [3.115, 0.101, 7.327], [1.472, 9.284, 9.152], [1.504, 7.17, 10.34], [3.335, 8.452, 5.937], [9.461, 9.802, 8.999], [6.496, 10.253, 9.262], [4.012, 4.688, 7.007], [3.833, 9.87, 4.053], [6.913, 5.494, 9.859], [6.542, 3.309, 7.855], [3.551, 2.235, 5.792], [4.7, 9.642, 1.363], [6.225, 3.962, 4.849], [4.132, 7.248, 0.104], [6.89, 8.755, 4.672], [2.427, 4.704, 10.055], [4.471, 7.236, 8.19], [0.792, 2.52, 3.166], [0.212, 5.967, 6.087], [3.772, 3.832, 3.756], [0.092, 3.749, 0.701], [2.074, 7.04, 7.684], [9.311, 3.925, 6.085], [10.406, 5.061, 3.649], [1.118, 4.149, 7.833], [6.291, 3.206, 2.504], [0.887, 1.125, 10.06], [10.023, 7.107, 8.41], [2.308, 8.758, 2.443], [10.16, 6.429, 0.631], [5.113, 5.613, 1.912], [1.354, 3.363, 5.421], [7.465, 8.02, 7.712], [7.944, 6.009, 4.435], [2.15, 5.626, 2.148], [8.443, 7.666, 10.252], [7.4, 5.667, 7.098], [2.419, 2.741, 1.141]], "Ta": [[5.926, 4.561, 6.611], [5.14, 7.736, 1.595], [0.321, 0.291, 5.716], [6.979, 10.586, 5.207], [7.368, 7.304, 5.805], [7.668, 1.732, 1.936], [10.078, 3.29, 4.52], [3.017, 7.899, 9.302], [0.371, 9.063, 2.651], [0.65, 1.927, 1.182], [1.126, 5.339, 0.59]], "Ti": [[9.973, 6.626, 4.305], [3.337, 10.521, 2.406], [7.968, 3.355, 9.143], [2.615, 0.32, 9.02], [3.638, 5.533, 3.159], [0.388, 7.53, 6.97], [3.378, 3.034, 10.287], [2.398, 2.442, 4.187], [10.456, 8.258, 10.022], [4.008, 0.293, 5.757], [2.526, 3.409, 7.089], [6.355, 4.584, 0.719], [3.743, 6.793, 6.622], [2.84, 8.085, 4.24], [8.111, 6.545, 8.867]]}}, "structure_relaxed_by_dft": {"cubic_cell_side_angstrom": 10.653, "positions_angstrom": {"Al": [[7.801, 9.737, 8.318], [5.173, 2.669, 3.818], [5.305, 10.626, 10.444], [10.251, 0.74, 8.905], [8.548, 6.952, 1.358], [10.237, 4.752, 7.307], [7.408, 4.577, 3.434]], "O": [[0.909, 7.758, 4.153], [8.139, 10.537, 6.688], [3.864, 1.096, 10.37], [5.508, 6.473, 5.842], [7.757, 5.399, 1.874], [0.584, 9.218, 6.385], [7.64, 3.197, 0.301], [9.512, 7.685, 2.757], [7.578, 0.626, 3.457], [6.447, 0.85, 0.932], [9.665, 1.54, 5.151], [3.89, 9.579, 9.543], [2.955, 6.225, 4.792], [1.49, 0.275, 2.017], [6.952, 7.832, 1.593], [0.532, 1.021, 7.448], [9.234, 7.721, 5.785], [9.126, 4.782, 8.73], [3.85, 1.523, 3.088], [8.575, 3.218, 3.339], [5.494, 10.106, 6.337], [9.459, 1.364, 1.369], [10.292, 10.107, 3.948], [5.0, 3.689, 10.583], [5.658, 1.374, 4.941], [4.378, 7.434, 3.316], [8.977, 1.944, 8.899], [10.389, 9.217, 0.863], [1.928, 0.671, 4.872], [2.904, 2.365, 8.541], [3.14, 0.106, 7.33], [1.483, 9.272, 9.14], [1.518, 7.156, 10.346], [3.325, 8.446, 5.952], [9.481, 9.804, 9.003], [6.507, 10.263, 9.272], [4.01, 4.697, 7.015], [3.82, 9.867, 4.067], [6.897, 5.532, 9.877], [6.556, 3.325, 7.867], [3.532, 2.255, 5.803], [4.7, 9.653, 1.379], [6.229, 3.977, 4.845], [4.142, 7.259, 0.108], [6.909, 8.776, 4.673], [2.441, 4.712, 10.05], [4.487, 7.254, 8.193], [0.784, 2.51, 3.169], [0.199, 5.96, 6.086], [3.769, 3.834, 3.761], [0.092, 3.74, 0.687], [2.081, 7.017, 7.694], [9.308, 3.92, 6.096], [10.407, 5.061, 3.642], [1.101, 4.144, 7.841], [6.285, 3.219, 2.498], [0.901, 1.113, 10.081], [10.037, 7.101, 8.404], [2.314, 8.757, 2.454], [10.171, 6.425, 0.624], [5.125, 5.633, 1.929], [1.346, 3.388, 5.411], [7.479, 8.029, 7.724], [7.947, 6.025, 4.433], [2.154, 5.636, 2.153], [8.468, 7.678, 10.255], [7.417, 5.681, 7.095], [2.431, 2.74, 1.15]], "Ta": [[5.928, 4.57, 6.615], [5.152, 7.738, 1.604], [0.309, 0.282, 5.715], [6.992, 10.608, 5.212], [7.374, 7.322, 5.815], [7.662, 1.749, 1.923], [10.078, 3.299, 4.523], [3.029, 7.897, 9.305], [0.375, 9.075, 2.654], [0.645, 1.933, 1.191], [1.135, 5.34, 0.587]], "Ti": [[9.965, 6.632, 4.3], [3.331, 10.522, 2.416], [7.988, 3.337, 9.141], [2.625, 0.318, 9.019], [3.645, 5.54, 3.164], [0.396, 7.528, 6.963], [3.377, 3.042, 10.295], [2.392, 2.456, 4.19], [10.476, 8.246, 10.021], [4.018, 0.308, 5.748], [2.518, 3.414, 7.099], [6.359, 4.599, 0.719], [3.732, 6.788, 6.634], [2.831, 8.084, 4.254], [8.109, 6.551, 8.876]]}}, "run_times": ["melt and quench on the learned potential PET-MAD-S 1.6 (with VASP's single points, to correct its pressure), 6 runs (101 to 104 atoms): 6,769 to 15,631 s each on 4 vCPUs (AMD EPYC).", "r²SCAN+rVV10 relaxation in VASP, 6 runs (101 to 104 atoms): 433 to 2,782 s each on 16 vCPUs (AMD EPYC).", "r²SCAN response to a field in VASP, 4 runs (101 to 102 atoms): 918 to 2,012 s each on 16 vCPUs (AMD EPYC, Intel Xeon).", "r²SCAN+rVV10 force constants in VASP, 4 runs (101 to 102 atoms): 611 to 878 s each on 16 vCPUs (AMD EPYC).", "r²SCAN+rVV10 elastic constants in VASP, 6 runs (101 to 104 atoms): 1,100 to 2,607 s each on 16 vCPUs (AMD EPYC, Intel Xeon).", "HSE06 levels in VASP, 4 runs (101 to 102 atoms): 134 to 275 s each on 16 vCPUs (AMD EPYC, Intel Xeon).", "r²SCAN optical spectrum in VASP, 4 runs (101 to 102 atoms): 748 to 884 s each on 16 vCPUs (AMD EPYC)."]}